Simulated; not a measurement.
{"formula": "SbSI", "space_group": "Pnma", "property": "the gap and the moments in a hybrid functional", "method": {"name": "a hybrid functional, starting from the crystal as relaxed in r²SCAN+rVV10", "program": "dft", "settings": {"hybrid": "PBE0"}, "run_in": "PBE0", "as_run": ["The DFT code calculated the crystal as relaxed in r²SCAN+rVV10, with no atom moved, in PBE0, which has 25% exact exchange at every range, with the rest of exchange and correlation from PBE."], "in_general": "Bands and any moments are made self-consistent in the hybrid from the ground state's magnetic order, with atoms held and without spin–orbit coupling. The less a crystal screens, the more exact exchange it needs. In our tests against 125 nonmagnetic solids' measured gaps, HSE06 was mostly nearer where PBE0 gave under 5 eV, which averaged 0.5 too wide. PBE0 was nearer above. Beyond 6.5 eV both fell short. The DFT code gives the levels and the moments, and our own scripts find the band edges among them.", "caveats": ["Spin–orbit coupling, which is left out, may narrow this gap. In our tests on 207 iodides, pooled over methods from PBE and r²SCAN to hybrids and G₀W₀, it took 0.2 eV off the gap in the median, and up to 0.5."]}, "notes": ["The DFT code calculated the crystal as relaxed in r²SCAN+rVV10, with no atom moved, in PBE0, which has 25% exact exchange at every range, with the rest of exchange and correlation from PBE."], "structure": {"cell": {"a": 8.633, "b": 4.087, "c": 10.227}, "sites": [["Sb", "4c", 0.1176, 0.25, 0.1238], ["S", "4c", 0.346, 0.25, 0.4548], ["I", "4c", 0.0088, 0.25, 0.6731]], "relaxed_in": "r²SCAN+rVV10", "starting_structure": "a measured one from the Crystallography Open Database"}, "values": {"band_gap_by_PBE0_in_eV": 2.88}, "notes_on_the_results": {"notes": ["Band gap (PBE0): 2.88 eV, indirect, from a point near k = (0, 0.2, 0) to a point near k = (0.33, 0, 0.44). The least direct gap is 3.02 eV, at a point near k = (0.25, 0, 0.38). Spin–orbit coupling, which is left out, may narrow this gap. In our tests on 207 iodides, pooled over methods from PBE and r²SCAN to hybrids and G₀W₀, it took 0.2 eV off the gap in the median, and up to 0.5. r²SCAN+rVV10's own gap is 1.88 eV, and its least direct gap is 1.96 eV. Here k is in the reciprocal axes of the conventional cell."]}, "run_times": {"this_calculation": ["PBE0 single point with band energies (12 atoms, 32 k-points, bands at 7 k-points): 4.5 min on 16 vCPUs (Intel Xeon)."]}}